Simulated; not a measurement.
{"formula": "Co2Te3", "space_group": "R-3c", "property": "magnetic ordering temperature, exchange couplings and magnons", "method": {"name": "r²SCAN linear response, with a classical Monte Carlo", "program": "The DFT code and UppASD 6.0.2"}, "notes": ["These values belong to the calculated collinear order, which may well not be the real one, and another order would have others.", "The spins are turned slightly, with all the electrons free to relax, and the energy is mapped on E = −Σ J e·e over pairs of unit vectors, so a positive J favours parallel spins.", "The Curie–Weiss temperature is much rougher than an ordering temperature, and can have the wrong sign where couplings compete.", "A coupling's neighbours are the number of such pairs that an atom of its first site has, on average.", "The values leave out spin–orbit coupling.", "The remaining notes are on the crystal's structure and ground state.", "r²SCAN can give a metal moments that are too large, or that the real one lacks, and can choose the wrong order.", "r²SCAN puts the magnetic metals Cr, Fe and Co too low in energy beside many of their compounds, so this crystal's energy above the hull may be too high."], "caution": "Some of these results are doubtful; see the notes after them.", "values": {"curie_temperature_K": 391, "mean_field_temperature_K": 489, "curie_weiss_temperature_K": 489, "model_keeps_the_order": true, "magnon_bandwidth_meV": 525, "spin_wave_stiffness_meV_Å2": 730, "exchange_stiffness_pJ_per_m": 5.4, "mean_spins_with_what_they_induce_μB": {"Co": 0.97}, "chief_couplings": [{"pair": "Co–Co", "distance_Å": 2.8, "neighbours": 1, "J_meV": 0.36}, {"pair": "Co–Co", "distance_Å": 3.9, "neighbours": 3, "J_meV": -0.6}, {"pair": "Co–Co", "distance_Å": 4.63, "neighbours": 3, "J_meV": 6.9}, {"pair": "Co–Co", "distance_Å": 4.72, "neighbours": 6, "J_meV": 17.0}, {"pair": "Co–Co", "distance_Å": 5.16, "neighbours": 1, "J_meV": 0.9}, {"pair": "Co–Co", "distance_Å": 6.71, "neighbours": 3, "J_meV": -1.3}, {"pair": "Co–Co", "distance_Å": 6.75, "neighbours": 6, "J_meV": -1.0}, {"pair": "Co–Co", "distance_Å": 8.5, "neighbours": 3, "J_meV": 2.4}, {"pair": "Co–Co", "distance_Å": 8.5, "neighbours": 3, "J_meV": 1.5}]}, "structure": {"cell": {"a": 6.751, "c": 15.927}, "sites": [["Co", "12c", 0, 0, 0.162], ["Te", "18e", 0.3247, 0, 0.25]], "relaxed_in": "r²SCAN", "starting_structure": "a calculated one from the Alexandria database"}, "ground_state": {"method": "r²SCAN", "program": "dft", "energy_above_hull_meV_per_atom": 73, "magnetic_order": "ferromagnetic", "kind_of_order_is_decided_in_this_method": false}, "notes_on_the_results": {"notes": ["In this calculation it is a metal.", "All of one atom's couplings add up to: Co +126 meV. The model fades them out between 12 and 24 Å, and each sum is of the faded ones, though the chief couplings are given whole.", "In the model this order is stable against every small turn, so no spiral, canting or other order lies lower.", "Moments this small change their size as they turn, which the model leaves out, so the temperatures may be wrong by a factor of two or more.", "The magnons are from linear spin-wave theory without anisotropy. Their stiffness is the geometric mean of three principal values that run from 230 to 1300 meV Å². The higher magnons would be broadened by the electrons' spin flips. The model holds these small moments at a fixed size, so its magnons may be far off.", "The response is on a k-mesh of 512 points, with a smearing of 0.1 eV.", "A metal's distant couplings converge slowly. In our test on 142 metals of up to 16 atoms, by the force theorem, a k-mesh 1.5 times as fine, with the couplings faded out by 36 Å, changed the mean-field temperature by a median 1%. It changed those stiffnesses and magnon speeds that we would give as values by a median 3%, and one in ten by over 14%, and it reversed the order's stability against small turns in 9 of the metals.", "The remaining notes are on the crystal's structure and ground state.", "The magnetic order is undecided, since the lowest states are too close to rank with confidence."]}, "run_times": {"this_property": ["r²SCAN single point (10 atoms, 4×4×4 k-mesh, spin-polarised, light settings): 13 s on 4 vCPUs (Intel Xeon).", "r²SCAN single point with exchange couplings (10 atoms, 8×8×8 k-mesh, spin-polarised): 4.8 min on 16 vCPUs (Intel Xeon).", "UppASD, classical Heisenberg Monte Carlo temperature scan with the model's ground state and spin waves (4 spins and 2,208 couplings per cell, supercells of some thousands of spins): 6.3 min on 2 vCPUs (AMD EPYC).", "Together these used 91 vCPU-minutes."]}}